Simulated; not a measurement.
{"material": "amorphous SiO₂/largely crystalline HfO₂ with an oxide layer of 75% Ce and 25% Sr", "family": "dipole layers between amorphous silica and largely crystalline hafnia", "design": {"dopant": "Sr", "codopant": "Ce", "share": 75}, "added_cations_1e14_per_cm2": {"Ce": 5.44, "Sr": 1.81}, "method": "Learned potentials made this structure. NEP89 quenched the two films, and PET-MAD relaxed them, and then, with every mass set to 25 u, melted the middle of the stack at 5000 K, held it at 3200 K for 4.5 ps, cooled it to 1400 K in 9 ps and then to 100 K, and relaxed it. r²SCAN at 500 eV (PAW, Γ point, dipole correction) then relaxed it for up to 12 steps, towards 0.12 eV/Å. Atoms tagged 0 stayed where the potentials put them, and those tagged 2 moved as one body. The undoped stacks' and crystalline oxides' values were calculated beforehand in the DFT code, with the same PAW files. A threshold shift is the vacuum step of a blank, which is the same stack with a layer of HfO₂, less this stack's.", "check_against_measurements": "This method missed its check: for six elements, differences between mean shifts were 0.32 V off, where 0.25 was allowed and predicting no change gives 0.44. That supports a large change's direction, and not its size. The other quantities are unchecked. No measured shift was compared for Ce. Measured with Sr alone, in other stacks: the most negative of five caps of unknown dose (Kirsch et al., Applied Physics Letters, 2008), whose shifts were 0.25 to 0.6 V in size (Sivasubramani et al., VLSI Symposium 2007).", "limits": "There is no silicon channel, gate metal or fixed charge, and the layer was put at the interface by hand. The potentials have no explicit long-range electrostatics. PET-MAD's energies favour large dipoles more than r²SCAN's do, so it probably exaggerates differences between layers. The slab's free faces can set its gap. The melt's height is fixed by an assumed volume for each oxide, which the added thickness mostly repeats.", "note": "This is one small glass. Its step scatters from glass to glass by 0.6 to 1.2 V, depending on the layer, so only the mean of many is a prediction. A state's shares are as the DFT code divides it among the atoms, and another division would give other shares.", "zero_of_the_shifts": "The blank only adds HfO₂ to HfO₂, which should shift nothing, yet its vacuum step lies 0.26 ± 0.05 V from that of the stack with no layer, for an unknown cause. So the zero of these shifts is unsure by about that much, and those from the blank were mostly more negative than the measured ones.", "threshold_shift_of_all_cells_V": {"mean": -0.599, "standard_error": 0.063, "cells": 122, "mean_from_the_stack_with_no_layer": -0.347}, "r2SCAN": {"vacuum_step_hafnia_less_silica_eV": -1.212, "slab_gap_eV": 1.348, "highest_filled_state_shares": {"O": 0.94, "Si": 0.03, "Hf": 0.0, "Sr": 0.01, "Ce": 0.01}, "lowest_empty_state_shares": {"O": 0.04, "Si": 0.0, "Hf": 0.0, "Sr": 0.0, "Ce": 0.96}, "threshold_shift_V": -0.312, "largest_force_left_eV_per_angstrom": 0.243, "dopants": {"Ce": {"effective_coordination_number": 5.88, "oxygen_bond_angstrom": 2.29, "share_of_its_oxygens_on_Si": 0.33, "share_of_its_oxygens_on_Hf": 0.73}, "Sr": {"effective_coordination_number": 4.65, "oxygen_bond_angstrom": 2.513, "share_of_its_oxygens_on_Si": 0.64, "share_of_its_oxygens_on_Hf": 0.45}}, "Si_O_Si_bridges": 41, "oxygens_on_one_Si": 14, "O_O_bonds": 0}, "structure_from_the_learned_potentials": {"cell_angstrom": [10.5, 10.5, 29.0], "elements": "O Si Si O O O Si O O O O Si O Si Si O Si Si O O O Si Si O O O O O O O O O Si O O O Si Si O O O Si O O O O Si O Si O Si O O O O Si O O Si Si O O Si Si O O Si O Si O O O Hf O O Hf O O Hf O O O Hf Hf Hf O O Hf O O Hf O O Hf O O O Hf O O O O O O Hf Hf O O O O O O O O O O O Hf Hf O O O O O O Hf Hf O O Hf O O Hf Hf Hf O O O O Hf O Hf Hf Hf Sr O Ce O O Ce O Ce Sr O O O O Ce Ce Ce O O O O O O", "tags": "1101111001111010111110111011011110010100000000110000011001111100100100001221221122211221221112221111111221112112122212211121221222112222211112211111111111111111111111", "positions_angstrom": [[1.162, 2.4, 9.586], [1.739, 8.049, 9.197], [0.545, 3.571, 8.663], [2.988, 1.071, 10.853], [0.133, 4.726, 9.768], [7.431, 1.166, 20.339], [2.807, 8.523, 13.786], [4.433, 6.752, 5.076], [5.133, 9.379, 5.572], [0.052, 8.949, 12.378], [4.838, 5.495, 9.302], [10.129, 6.176, 10.286], [8.745, 1.835, 17.172], [8.955, 9.348, 6.712], [5.753, 1.855, 13.069], [5.259, 4.156, 5.132], [0.246, 7.444, 12.943], [9.89, 4.041, 16.691], [8.9, 0.308, 13.29], [4.961, 10.037, 10.3], [8.185, 4.147, 12.214], [8.358, 6.497, 7.966], [3.478, 10.051, 10.987], [1.83, 9.126, 14.949], [0.658, 1.026, 12.004], [4.256, 7.725, 7.513], [8.717, 6.446, 9.542], [5.882, 5.029, 12.467], [6.817, 6.023, 7.889], [7.054, 0.436, 15.659], [2.017, 3.411, 14.901], [4.438, 2.498, 13.846], [6.086, 10.424, 9.203], [9.848, 2.943, 7.688], [9.446, 10.3, 7.926], [4.183, 8.188, 14.562], [4.066, 5.213, 5.51], [1.676, 1.996, 11.093], [5.896, 3.523, 7.542], [5.955, 1.586, 5.616], [10.474, 4.151, 5.399], [6.244, 3.152, 5.996], [1.408, 8.662, 7.749], [2.59, 8.597, 5.508], [10.284, 9.016, 5.787], [8.441, 7.936, 7.286], [6.731, 4.02, 11.48], [0.388, 7.549, 9.867], [6.064, 0.06, 6.23], [7.864, 3.404, 5.809], [1.165, 8.214, 6.216], [2.559, 4.74, 5.062], [1.379, 4.453, 7.565], [7.296, 1.079, 9.356], [2.066, 3.117, 12.144], [1.242, 4.994, 6.014], [0.971, 6.608, 6.045], [2.558, 6.65, 9.133], [9.929, 10.425, 12.115], [8.47, 10.404, 9.276], [7.263, 9.248, 9.226], [6.942, 4.22, 9.887], [9.262, 3.897, 6.474], [3.867, 6.323, 8.303], [2.536, 9.109, 10.073], [5.434, 0.229, 7.73], [4.122, 8.143, 5.915], [10.191, 6.292, 11.909], [6.134, 4.733, 8.603], [9.126, 5.378, 7.116], [7.634, 10.082, 6.073], [3.843, 5.244, 7.109], [5.714, 0.441, 19.537], [5.622, 7.63, 22.121], [5.621, 10.353, 21.928], [8.495, 2.461, 19.126], [9.121, 7.629, 22.12], [7.373, 5.143, 23.882], [0.18, 0.939, 17.366], [0.331, 5.36, 16.386], [9.124, 10.353, 21.928], [0.371, 2.703, 23.933], [9.121, 3.85, 23.509], [9.057, 5.454, 19.687], [8.581, 1.468, 14.998], [3.87, 5.144, 23.883], [9.12, 2.379, 22.12], [5.395, 5.934, 16.402], [3.871, 7.952, 23.935], [7.371, 2.702, 23.938], [5.541, 7.469, 19.371], [8.802, 4.415, 17.855], [0.601, 3.041, 17.248], [9.123, 9.1, 23.511], [0.372, 7.952, 23.934], [0.372, 10.394, 23.885], [1.99, 0.071, 17.739], [2.267, 10.414, 19.745], [3.748, 3.533, 20.281], [7.356, 6.651, 20.26], [7.567, 3.989, 20.146], [6.696, 9.155, 19.439], [7.016, 2.468, 14.023], [0.37, 5.144, 23.883], [2.122, 3.85, 23.509], [1.77, 3.703, 20.112], [3.902, 6.561, 20.297], [2.11, 5.09, 18.668], [7.371, 10.392, 23.885], [3.573, 5.593, 15.742], [9.358, 7.174, 18.405], [9.123, 5.103, 21.925], [3.954, 0.881, 20.341], [2.122, 10.352, 21.928], [5.622, 5.104, 21.927], [5.622, 2.379, 22.122], [5.605, 5.51, 18.453], [5.622, 3.85, 23.51], [7.371, 6.515, 22.409], [0.406, 6.263, 20.342], [0.141, 1.056, 15.351], [1.424, 1.739, 19.789], [2.122, 2.378, 22.12], [10.148, 3.639, 19.871], [3.872, 2.703, 23.936], [3.871, 1.263, 22.411], [5.562, 4.055, 19.81], [7.372, 7.952, 23.937], [2.121, 5.104, 21.926], [2.122, 9.1, 23.51], [3.609, 8.826, 19.277], [6.212, 4.173, 15.875], [0.371, 6.514, 22.408], [5.622, 9.1, 23.511], [0.37, 1.264, 22.41], [2.121, 7.63, 22.118], [3.871, 10.394, 23.886], [0.895, 8.865, 19.859], [9.681, 0.664, 19.219], [2.322, 4.35, 16.703], [9.905, 7.254, 14.308], [7.371, 1.264, 22.411], [3.871, 6.515, 22.409], [2.084, 7.149, 19.434], [6.544, 9.054, 14.188], [6.734, 6.612, 15.062], [2.235, 1.536, 14.186], [3.178, 9.562, 12.534], [9.847, 9.498, 17.234], [0.025, 7.666, 16.416], [3.643, 0.628, 15.509], [9.131, 9.101, 19.509], [3.473, 4.778, 13.218], [6.133, 2.415, 18.652], [5.988, 2.577, 11.62], [5.243, 7.761, 17.389], [5.022, 0.192, 17.671], [5.377, 2.004, 16.322], [3.548, 9.266, 16.738], [7.573, 4.826, 14.142], [1.91, 7.251, 13.131], [1.95, 7.586, 17.482], [9.357, 10.391, 10.597], [5.704, 0.293, 12.958], [9.168, 3.585, 15.287], [3.785, 3.11, 17.154]]}, "structure_after_r2SCAN": {"cell_angstrom": [10.5, 10.5, 29.0], "elements": "O Si Si O O O Si O O O O Si O Si Si O Si Si O O O Si Si O O O O O O O O O Si O O O Si Si O O O Si O O O O Si O Si O Si O O O O Si O O Si Si O O Si Si O O Si O Si O O O Hf O O Hf O O Hf O O O Hf Hf Hf O O Hf O O Hf O O Hf O O O Hf O O O O O O Hf Hf O O O O O O O O O O O Hf Hf O O O O O O Hf Hf O O Hf O O Hf Hf Hf O O O O Hf O Hf Hf Hf Sr O Ce O O Ce O Ce Sr O O O O Ce Ce Ce O O O O O O", "tags": "1101111001111010111110111011011110010100000000110000011001111100100100001221221122211221221112221111111221112112122212211121221222112222211112211111111111111111111111", "positions_angstrom": [[1.194, 2.379, 9.498], [1.753, 8.03, 9.178], [0.545, 3.571, 8.663], [3.102, 1.086, 10.569], [0.172, 4.724, 9.781], [8.014, 0.966, 19.863], [3.051, 8.566, 13.541], [4.433, 6.752, 5.076], [5.133, 9.379, 5.572], [0.298, 9.006, 12.152], [4.843, 5.483, 9.319], [10.144, 6.17, 10.285], [9.443, 1.803, 17.187], [8.955, 9.348, 6.712], [6.178, 1.823, 12.972], [5.259, 4.156, 5.132], [0.468, 7.54, 12.818], [10.426, 4.208, 16.364], [9.232, 0.257, 13.32], [5.074, 10.038, 10.278], [8.61, 3.977, 11.895], [8.358, 6.497, 7.966], [3.558, 10.08, 10.829], [2.109, 9.047, 14.778], [0.86, 1.103, 11.92], [4.256, 7.725, 7.513], [8.73, 6.442, 9.548], [6.336, 4.914, 12.31], [6.817, 6.023, 7.889], [7.514, 0.571, 15.691], [2.453, 3.68, 14.534], [4.872, 2.564, 13.674], [6.164, 10.448, 9.167], [9.848, 2.943, 7.688], [9.446, 10.3, 7.926], [4.498, 8.304, 14.202], [4.066, 5.213, 5.51], [1.842, 2.028, 10.938], [5.896, 3.523, 7.542], [5.955, 1.586, 5.616], [10.474, 4.151, 5.399], [6.244, 3.152, 5.996], [1.408, 8.662, 7.749], [2.59, 8.597, 5.508], [10.284, 9.016, 5.787], [8.441, 7.936, 7.286], [7.106, 3.867, 11.304], [0.4, 7.54, 9.845], [6.064, 0.06, 6.23], [7.864, 3.404, 5.809], [1.165, 8.214, 6.216], [2.559, 4.74, 5.062], [1.379, 4.453, 7.565], [7.348, 1.123, 9.256], [2.374, 3.161, 11.902], [1.242, 4.994, 6.014], [0.971, 6.608, 6.045], [2.559, 6.622, 9.136], [10.158, 10.484, 12.035], [8.526, 10.461, 9.277], [7.343, 9.284, 9.271], [7.091, 4.176, 9.736], [9.262, 3.897, 6.474], [3.867, 6.323, 8.303], [2.621, 9.071, 10.008], [5.434, 0.229, 7.73], [4.122, 8.143, 5.915], [10.248, 6.346, 11.92], [6.134, 4.733, 8.603], [9.126, 5.378, 7.116], [7.634, 10.082, 6.073], [3.843, 5.244, 7.109], [6.136, 0.403, 19.132], [6.06, 7.509, 21.686], [6.059, 10.232, 21.493], [9.287, 2.391, 19.103], [9.559, 7.508, 21.685], [7.811, 5.022, 23.448], [0.909, 1.177, 17.174], [0.746, 5.568, 15.984], [9.562, 10.232, 21.493], [0.809, 2.582, 23.498], [9.559, 3.73, 23.074], [9.529, 5.497, 19.313], [9.039, 1.515, 14.964], [4.308, 5.023, 23.448], [9.558, 2.258, 21.685], [5.913, 5.906, 16.042], [4.309, 7.831, 23.5], [7.809, 2.581, 23.503], [6.023, 7.411, 18.986], [9.4, 4.489, 17.582], [1.172, 3.258, 16.842], [9.561, 8.979, 23.076], [0.81, 7.831, 23.499], [0.81, 10.273, 23.45], [2.194, -0.425, 17.315], [2.659, 10.322, 19.304], [4.314, 3.474, 20.042], [7.794, 6.551, 19.852], [8.082, 3.861, 19.757], [7.136, 9.105, 19.045], [7.486, 2.421, 13.845], [0.808, 5.023, 23.448], [2.56, 3.729, 23.074], [2.423, 3.573, 19.557], [4.386, 6.511, 19.892], [2.638, 5.099, 18.325], [7.809, 10.272, 23.45], [4.137, 5.756, 15.223], [9.785, 7.287, 18.078], [9.561, 4.982, 21.49], [4.361, 0.758, 19.954], [2.56, 10.231, 21.493], [6.06, 4.983, 21.492], [6.06, 2.258, 21.687], [6.104, 5.484, 18.079], [6.06, 3.729, 23.075], [7.809, 6.394, 21.974], [0.836, 6.234, 19.922], [0.677, 1.173, 15.155], [2.398, 1.809, 18.591], [2.56, 2.257, 21.685], [10.832, 3.569, 19.638], [4.31, 2.582, 23.5], [4.309, 1.142, 21.976], [6.073, 4.004, 19.421], [7.81, 7.83, 23.502], [2.559, 4.982, 21.491], [2.56, 8.978, 23.075], [3.984, 8.78, 18.901], [6.781, 4.178, 15.577], [0.809, 6.393, 21.973], [6.06, 8.979, 23.076], [0.808, 1.143, 21.975], [2.559, 7.509, 21.683], [4.309, 10.273, 23.451], [1.32, 8.739, 19.465], [10.79, 0.765, 19.386], [2.773, 4.72, 16.258], [10.204, 7.513, 14.233], [7.809, 1.143, 21.976], [4.309, 6.394, 21.974], [2.559, 7.086, 19.095], [7.115, 9.097, 14.16], [7.209, 6.622, 14.703], [2.607, 1.723, 13.95], [3.274, 9.744, 12.402], [10.106, 9.742, 17.15], [0.55, 7.969, 16.261], [3.828, 0.768, 15.344], [9.561, 9.236, 19.209], [3.902, 4.843, 12.824], [6.364, 2.318, 18.332], [6.357, 2.436, 11.472], [5.736, 7.752, 17.003], [5.346, 0.112, 17.329], [5.685, 2.079, 16.061], [3.988, 9.185, 16.373], [8.086, 4.822, 13.835], [2.141, 7.312, 12.869], [2.502, 7.343, 17.089], [9.416, 10.539, 10.598], [6.052, 0.261, 13.02], [9.619, 3.59, 15.083], [4.238, 3.444, 16.758]]}, "run_times": ["melt and quench of 2 cells with the learned potential PET-MAD, 64 runs (166 atoms): 2,033 to 5,588 s each on 4 vCPUs (AMD EPYC, Intel Xeon).", "r²SCAN relaxation, 128 runs (166 atoms): 487 to 14,001 s each on 16 vCPUs (AMD EPYC, Intel Xeon).", "HSE06 single point, 4 runs (166 atoms): 531 to 1,068 s each on 16 vCPUs (AMD EPYC, Intel Xeon)."]}